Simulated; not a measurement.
{"material": "amorphous Si₅₅Ge₃₄Ca₁₁ oxide", "nominal_atomic_percent": {"Ca": 3.81, "Ge": 11.76, "O": 65.4, "Si": 19.03}, "how_its_cells_were_made": "The learned potential PET-MAD-S 1.6 cooled 6 melts of about 100 atoms (starting temperature 3900 to 4500 K) at 87 to 98 K/ps, with its pressure corrected to DFT's, to 45% of their starting temperature, and then to 300 K in a few ps. VASP, in r²SCAN+rVV10 without spin, then relaxed each glass's atoms and volume at 0 K. Springs kept the hot anions from pairing. So fast a quench leaves more disorder than a real glass has, and the composition may really crystallise or unmix.", "cell": "Number 1 of 6. One cell's values scatter about the glass's.", "atoms_in_the_cell": {"Ca": 4, "Ge": 12, "O": 66, "Si": 19}, "structure": {"method": "A learned potential's quench, last relaxed in r²SCAN+rVV10 by our DFT code.", "cubic_cell_side_angstrom": 11.431, "positions_angstrom": {"Ca": [[10.25, 6.8, 9.46], [0.02, 6.04, 6.18], [11.05, 10.33, 0.01], [7.22, 7.68, 7.52]], "Ge": [[9.67, 4.51, 0.3], [0.65, 8.12, 3.22], [9.82, 1.21, 9.25], [9.34, 10.92, 5.45], [3.47, 4.86, 6.26], [11.01, 2.15, 6.15], [6.08, 8.33, 4.53], [3.44, 8.64, 1.62], [8.14, 2.29, 4.82], [2.83, 7.89, 4.96], [9.35, 9.51, 2.5], [4.5, 10.23, 6.06]], "O": [[0.87, 7.87, 4.96], [8.54, 7.95, 2.28], [9.73, 10.88, 9.28], [5.92, 1.45, 8.98], [11.06, 1.34, 10.51], [6.89, 6.13, 9.29], [9.61, 2.97, 5.44], [4.65, 11.17, 4.62], [2.69, 6.4, 5.92], [5.87, 0.68, 2.54], [10.31, 4.41, 2.05], [10.78, 0.35, 5.85], [6.26, 1.46, 0.12], [0.56, 4.69, 4.19], [0.46, 3.67, 6.78], [6.65, 2.68, 5.71], [10.25, 2.0, 7.83], [6.37, 9.6, 3.36], [7.54, 7.49, 4.93], [9.18, 10.55, 1.18], [5.5, 8.12, 9.44], [4.8, 10.65, 9.85], [4.72, 11.29, 7.37], [8.07, 0.55, 4.88], [3.92, 1.93, 1.32], [3.04, 9.28, 6.04], [8.87, 9.96, 6.85], [3.08, 4.41, 0.72], [4.55, 7.55, 4.31], [8.35, 1.77, 9.92], [8.7, 8.47, 8.97], [0.84, 2.1, 4.85], [6.94, 7.24, 0.25], [0.24, 8.4, 10.26], [1.95, 8.97, 0.67], [2.81, 4.42, 7.79], [9.38, 6.29, 0.39], [11.16, 9.29, 2.35], [2.0, 3.07, 2.72], [0.26, 6.61, 2.44], [1.63, 2.23, 0.31], [9.19, 6.55, 6.67], [5.21, 4.92, 6.43], [6.56, 3.68, 10.08], [7.55, 5.51, 2.19], [1.26, 3.06, 9.26], [8.3, 3.5, 0.7], [4.62, 8.74, 0.25], [4.03, 10.17, 2.28], [9.05, 4.71, 9.84], [2.4, 8.46, 3.22], [5.87, 9.09, 6.15], [2.98, 3.79, 4.98], [9.82, 6.03, 4.2], [9.36, 9.66, 4.24], [3.63, 6.84, 1.69], [2.18, 6.58, 10.93], [2.88, 8.8, 9.66], [7.54, 5.0, 5.2], [11.19, 4.01, 11.08], [0.47, 5.64, 8.39], [8.13, 2.97, 3.24], [7.1, 10.57, 8.58], [5.98, 3.35, 1.94], [4.75, 5.95, 10.86], [7.47, 4.24, 7.68]], "Si": [[0.57, 2.69, 10.65], [8.63, 9.98, 8.46], [8.09, 6.77, 1.28], [1.59, 3.38, 4.24], [7.56, 4.63, 9.25], [5.98, 6.88, 10.43], [4.39, 9.13, 10.15], [7.5, 3.87, 2.08], [1.21, 4.23, 8.13], [3.41, 5.94, 0.36], [6.8, 2.09, 10.18], [10.92, 5.36, 3.14], [5.68, 11.33, 8.68], [1.75, 8.14, 10.68], [6.66, 4.19, 6.29], [5.23, 10.77, 3.16], [8.57, 6.24, 5.22], [2.69, 2.96, 1.29], [5.51, 1.85, 1.49]]}}, "density": {"method": "The volume that VASP's r²SCAN+rVV10 gave after the learned potential's quench.", "known_error": "It was 4% from the measured density (root mean square) in 45 oxide glasses and dense films.", "g_per_cm3": 2.91}, "thermal_conductivity": {"method": "Calculated by the harmonic theory of Allen and Feldman, in r²SCAN+rVV10 without spin, by our plane-wave PAW DFT code. That relaxed the cell's atoms again at its volume, to 0.003 eV/Å, and found its force constants by perturbation theory, at 500 eV and Γ. They were interpolated to 4×4×4 wavevectors, with the long-ranged forces of the Born charges. A mode's diffusivity sums its couplings to the others by the heat flux, and we gave that sum's delta function a Gaussian's standard deviation of 1.3 meV, which is four spacings of the lower half of the modes. The modes have Bose–Einstein statistics, and the structure is frozen at every temperature. Anharmonicity, the long free paths of sound waves, any electrons' heat and a film's interfaces are left out.", "known_error": "It usually reads low, and it failed its check on films. For about 55 bulk oxide glasses at room temperature, it gave a median 0.8 of the measured value, and 0.65 to 1.1 for eight in ten. About a quarter of those were measured as diffusivities, which we multiplied by our own heat capacities. For 19 oxide and nitride films the median was 0.8 too, but that range was 0.5 to 1.6, and it predicted the changes between one laboratory's films no better than assuming none. In–Zn and In–Ga–Zn oxides read 0.45 to 0.75, and no oxide of Hf or Zr could be checked. Other temperatures are nearly unchecked, and the cold values can be much lower still, as Si₃N₄'s was at 100 K.", "at_300_k_w_per_m_k": 0.692, "along_x_y_and_z_at_300_k_w_per_m_k": [0.738, 0.572, 0.765], "by_temperature_w_per_m_k": {"100 K": 0.392, "150 K": 0.517, "200 K": 0.597, "250 K": 0.652, "300 K": 0.692, "400 K": 0.745, "500 K": 0.779, "600 K": 0.8}}, "dielectric_response": {"method": "Perturbation theory in r²SCAN+rVV10 by our DFT code, on a shifted 2×2×2 mesh, with the ions' part from the harmonic modes at Γ. One soft mode can dominate that part in a cell.", "known_error": "These weren't themselves checked against measurements. In 356 oxide cells both constants were a median 2% above those of a method in VASP, whose static constant erred by about 25% against measured oxides. That one was 1.6 to 1.8 times too high for five of nine films with much La or Zr, and only 0.4 to 0.6 of the four highest measured constants, those of Nb₂O₅, SrTa₂O₆, LaLuO₃ and a bismuth borate.", "electronic_dielectric_constant": 2.43, "static_dielectric_constant": 5.48, "mean_born_charges_e": {"Ca": 2.34, "Ge": 3.25, "O": -1.67, "Si": 3.25}}, "run_times": ["r²SCAN+rVV10 relaxation, perturbation theory with a field and Allen–Feldman sums in our DFT code (101 atoms): 675 s on 16 vCPUs (AMD EPYC)."]}